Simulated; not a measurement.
{"material": "amorphous SiO₂/largely crystalline HfO₂ with an oxide layer of 75% Y and 25% Ti", "family": "dipole layers between amorphous silica and largely crystalline hafnia", "design": {"dopant": "Ti", "codopant": "Y", "share": 75}, "added_cations_1e14_per_cm2": {"Ti": 1.81, "Y": 5.44}, "method": "Learned potentials made this structure. NEP89 quenched the two films, and PET-MAD relaxed them, and then, with every mass set to 25 u, melted the middle of the stack at 5000 K, held it at 3200 K for 4.5 ps, cooled it to 1400 K in 9 ps and then to 100 K, and relaxed it. r²SCAN at 500 eV (PAW, Γ point, dipole correction) then relaxed it for up to 12 steps, towards 0.12 eV/Å. Atoms tagged 0 stayed where the potentials put them, and those tagged 2 moved as one body. The undoped stacks' and crystalline oxides' values were calculated beforehand in the DFT code, with the same PAW files. A threshold shift is the vacuum step of a blank, which is the same stack with a layer of HfO₂, less this stack's.", "check_against_measurements": "This method missed its check: for six elements, differences between mean shifts were 0.32 V off, where 0.25 was allowed and predicting no change gives 0.44. That supports a large change's direction, and not its size. The other quantities are unchecked. Measured with Ti alone, in other stacks: about +0.25 V for 1 nm of its oxide (Maeng et al., Applied Physics Letters 96, 082905, 2010). Measured with Y alone, in other stacks: −0.14 V for 0.1 nm of its oxide, and −0.22 V for 0.7 nm (Zheng et al., IEEE Transactions on Electron Devices, 2022).", "limits": "There is no silicon channel, gate metal or fixed charge, and the layer was put at the interface by hand. The potentials have no explicit long-range electrostatics. PET-MAD's energies favour large dipoles more than r²SCAN's do, so it probably exaggerates differences between layers. The slab's free faces can set its gap. The melt's height is fixed by an assumed volume for each oxide, which the added thickness mostly repeats.", "note": "This is one small glass. Its step scatters from glass to glass by 0.6 to 1.2 V, depending on the layer, so only the mean of many is a prediction. A state's shares are as the DFT code divides it among the atoms, and another division would give other shares.", "zero_of_the_shifts": "The blank only adds HfO₂ to HfO₂, which should shift nothing, yet its vacuum step lies 0.26 ± 0.05 V from that of the stack with no layer, for an unknown cause. So the zero of these shifts is unsure by about that much, and those from the blank were mostly more negative than the measured ones. This layer's mean shift is negative from the blank and positive from the stack with no layer, so the calculation doesn't show which way it moves a threshold.", "threshold_shift_of_all_cells_V": {"mean": -0.217, "standard_error": 0.07, "cells": 128, "mean_from_the_stack_with_no_layer": 0.047}, "r2SCAN": {"vacuum_step_hafnia_less_silica_eV": -1.31, "slab_gap_eV": 3.731, "highest_filled_state_shares": {"O": 0.95, "Si": 0.0, "Hf": 0.04, "Ti": 0.0, "Y": 0.0}, "lowest_empty_state_shares": {"O": 0.27, "Si": 0.0, "Hf": 0.06, "Ti": 0.66, "Y": 0.02}, "threshold_shift_V": 0.22, "largest_force_left_eV_per_angstrom": 0.093, "dopants": {"Ti": {"effective_coordination_number": 3.96, "oxygen_bond_angstrom": 1.831, "share_of_its_oxygens_on_Si": 0.33, "share_of_its_oxygens_on_Hf": 0.56}, "Y": {"effective_coordination_number": 5.02, "oxygen_bond_angstrom": 2.235, "share_of_its_oxygens_on_Si": 0.5, "share_of_its_oxygens_on_Hf": 0.45}}, "Si_O_Si_bridges": 40, "oxygens_on_one_Si": 15, "O_O_bonds": 0}, "structure_from_the_learned_potentials": {"cell_angstrom": [10.5, 10.5, 29.0], "elements": "O O O Si O O Si Si O O O O O O Si O O Si Si O O O Si O O Si Si Si Si O O O Si Si O O O O O O O O O Si O Si O O O O O O Si Si Si O Si O Si O Si O O Si O Si Si O O O O O O O Hf Hf O O O Hf O O O Hf O Hf Hf O O O O Hf O Hf O O Hf O Hf O Hf O O Hf O Hf O O O O O O Hf O O O O Hf Hf Hf O O O O O Hf O Hf O O O Hf Hf Hf O O Hf O Hf O O O O O O Ti O Y Y O Y O O O Y O O Y O O Y Ti O O O", "tags": "010101000100110001111001111100000010100001110011001100111000000011110011212111122111122221111111211112222122122221112211222111121211211221221121111111111111111111111", "positions_angstrom": [[1.491, 1.993, 8.762], [3.053, 2.931, 10.695], [9.067, 2.102, 5.256], [2.31, 6.934, 11.211], [9.126, 8.83, 7.414], [5.452, 4.31, 9.772], [10.117, 4.784, 8.138], [3.852, 3.66, 6.425], [1.049, 8.034, 7.481], [2.329, 8.182, 10.15], [8.272, 7.332, 5.414], [5.706, 0.946, 7.983], [7.121, 2.128, 9.719], [0.474, 10.148, 8.714], [5.2, 6.271, 7.04], [8.322, 10.027, 5.219], [3.523, 3.583, 7.985], [1.424, 0.575, 9.582], [0.612, 2.562, 13.63], [9.987, 1.612, 12.965], [5.526, 8.449, 13.03], [2.605, 4.09, 5.513], [10.39, 8.672, 8.416], [2.982, 0.133, 9.664], [2.812, 5.973, 17.798], [8.196, 5.1, 15.016], [8.425, 9.128, 10.524], [6.48, 3.318, 10.671], [1.323, 4.971, 5.888], [8.034, 4.657, 5.61], [4.728, 7.453, 6.034], [4.507, 6.543, 8.487], [7.152, 0.854, 8.734], [3.943, 8.838, 6.33], [8.419, 5.966, 13.605], [4.949, 4.838, 6.336], [10.188, 4.753, 9.7], [9.481, 3.463, 7.434], [6.614, 1.457, 5.538], [8.233, 0.871, 7.515], [0.058, 4.29, 5.148], [7.493, 9.993, 9.534], [0.408, 4.07, 13.116], [3.51, 9.109, 9.502], [1.112, 4.947, 7.516], [1.286, 8.006, 5.868], [5.513, 2.627, 11.789], [3.067, 7.366, 12.593], [4.82, 10.1, 5.903], [6.773, 6.34, 7.301], [7.67, 4.153, 11.283], [9.612, 8.229, 9.803], [9.26, 3.594, 5.817], [5.319, 1.043, 6.393], [2.701, 2.955, 9.196], [0.907, 6.396, 11.79], [5.73, 8.08, 11.456], [9.29, 6.03, 7.499], [9.034, 8.709, 5.789], [0.013, 8.662, 5.14], [8.076, 6.075, 6.417], [2.578, 8.879, 5.48], [1.52, 6.485, 5.391], [8.101, 0.973, 5.892], [7.386, 8.177, 11.342], [4.665, 5.714, 9.924], [10.426, 0.212, 12.266], [0.867, 0.713, 11.053], [3.565, 8.89, 7.909], [4.25, 2.17, 5.997], [4.875, 8.981, 10.39], [2.446, 10.357, 15.783], [6.918, 5.422, 23.154], [0.781, 10.289, 19.827], [4.206, 5.659, 23.254], [4.504, 9.198, 19.607], [2.555, 4.172, 15.683], [5.074, 3.593, 19.853], [9.775, 3.489, 18.699], [4.323, 1.756, 23.293], [8.23, 0.307, 23.296], [6.935, 0.734, 15.542], [7.766, 3.849, 20.232], [9.45, 9.255, 19.463], [1.704, 1.902, 17.413], [6.988, 7.349, 22.467], [1.424, 3.615, 21.684], [5.284, 7.372, 23.686], [0.004, 3.539, 23.273], [6.221, 8.598, 16.26], [0.411, 8.986, 17.644], [9.308, 5.432, 19.526], [10.349, 7.484, 19.887], [1.853, 0.062, 18.12], [8.337, 1.251, 20.871], [5.152, 7.335, 19.12], [9.58, 9.129, 23.089], [0.23, 5.81, 18.062], [3.927, 5.33, 19.533], [8.902, 0.416, 18.193], [8.349, 2.237, 19.091], [8.046, 8.107, 23.86], [8.333, 6.232, 21.322], [9.196, 5.159, 22.847], [5.713, 2.006, 21.86], [4.973, 1.935, 18.856], [2.737, 2.166, 22.211], [4.916, 5.446, 21.439], [7.173, 3.829, 14.966], [2.352, 5.072, 22.69], [3.001, 0.048, 23.453], [8.505, 9.063, 21.378], [6.408, 3.928, 21.705], [6.768, 2.286, 17.838], [3.317, 9.435, 21.165], [2.439, 4.118, 19.986], [10.279, 6.819, 23.333], [4.196, 8.986, 22.923], [6.505, 6.932, 17.606], [7.726, 9.884, 16.747], [4.653, 3.706, 23.768], [5.514, 0.067, 23.413], [8.041, 3.346, 22.752], [2.491, 6.827, 20.23], [7.805, 5.84, 18.444], [6.058, 2.413, 15.735], [7.874, 8.522, 18.353], [9.407, 1.851, 22.63], [7.33, 6.27, 15.808], [0.228, 0.401, 23.24], [5.178, 5.138, 17.557], [2.702, 1.897, 15.542], [6.85, 0.166, 21.787], [1.436, 7.333, 18.527], [8.801, 9.057, 15.334], [2.899, 7.399, 23.149], [1.71, 0.27, 21.72], [3.441, 0.657, 19.245], [1.316, 6.876, 21.942], [5.821, 8.82, 21.52], [0.388, 1.918, 21.205], [0.076, 5.15, 21.258], [0.858, 8.845, 22.056], [5.944, 0.222, 19.649], [3.626, 4.514, 12.992], [3.876, 2.886, 12.59], [0.666, 9.73, 13.268], [3.637, 8.441, 14.405], [0.554, 3.889, 16.967], [4.345, 2.172, 16.951], [9.503, 5.088, 11.69], [1.729, 7.459, 15.054], [4.499, 2.201, 14.41], [3.113, 5.712, 10.433], [1.908, 5.658, 13.756], [5.485, 6.552, 11.038], [3.002, 8.828, 18.26], [0.51, 9.147, 15.306], [0.614, 2.331, 15.233], [4.304, 6.6, 15.245], [7.312, 7.81, 14.265], [3.8, 5.378, 16.406], [2.188, 2.071, 13.39], [9.076, 10.061, 11.653], [9.594, 4.712, 15.659]]}, "structure_after_r2SCAN": {"cell_angstrom": [10.5, 10.5, 29.0], "elements": "O O O Si O O Si Si O O O O O O Si O O Si Si O O O Si O O Si Si Si Si O O O Si Si O O O O O O O O O Si O Si O O O O O O Si Si Si O Si O Si O Si O O Si O Si Si O O O O O O O Hf Hf O O O Hf O O O Hf O Hf Hf O O O O Hf O Hf O O Hf O Hf O Hf O O Hf O Hf O O O O O O Hf O O O O Hf Hf Hf O O O O O Hf O Hf O O O Hf Hf Hf O O Hf O Hf O O O O O O Ti O Y Y O Y O O O Y O O Y O O Y Ti O O O", "tags": "010101000100110001111001111100000010100001110011001100111000000011110011212111122111122221111111211112222122122221112211222111121211211221221121111111111111111111111", "positions_angstrom": [[1.491, 1.993, 8.762], [3.055, 2.929, 10.677], [9.067, 2.102, 5.256], [2.312, 6.918, 11.179], [9.126, 8.83, 7.414], [5.465, 4.319, 9.737], [10.117, 4.784, 8.138], [3.852, 3.66, 6.425], [1.049, 8.034, 7.481], [2.319, 8.167, 10.128], [8.272, 7.332, 5.414], [5.706, 0.946, 7.983], [7.159, 2.168, 9.66], [0.47, 10.152, 8.69], [5.2, 6.271, 7.04], [8.322, 10.027, 5.219], [3.523, 3.583, 7.985], [1.406, 0.577, 9.572], [0.674, 2.52, 13.588], [10.033, 1.509, 13.042], [5.542, 8.495, 12.976], [2.605, 4.09, 5.513], [10.39, 8.672, 8.416], [2.956, 0.123, 9.69], [2.949, 5.967, 17.633], [8.348, 5.163, 14.931], [8.444, 9.109, 10.542], [6.503, 3.334, 10.621], [1.323, 4.971, 5.888], [8.034, 4.657, 5.61], [4.728, 7.453, 6.034], [4.507, 6.543, 8.487], [7.152, 0.854, 8.734], [3.943, 8.838, 6.33], [8.523, 6.039, 13.521], [4.949, 4.838, 6.336], [10.221, 4.724, 9.693], [9.481, 3.463, 7.434], [6.614, 1.457, 5.538], [8.233, 0.871, 7.515], [0.058, 4.29, 5.148], [7.538, 10.036, 9.582], [0.455, 4.004, 13.015], [3.495, 9.108, 9.496], [1.112, 4.947, 7.516], [1.286, 8.006, 5.868], [5.553, 2.587, 11.707], [3.094, 7.331, 12.546], [4.82, 10.1, 5.903], [6.773, 6.34, 7.301], [7.671, 4.183, 11.252], [9.626, 8.223, 9.802], [9.26, 3.594, 5.817], [5.319, 1.043, 6.393], [2.686, 2.969, 9.187], [0.912, 6.392, 11.766], [5.722, 8.077, 11.415], [9.29, 6.03, 7.499], [9.034, 8.709, 5.789], [0.013, 8.662, 5.14], [8.076, 6.075, 6.417], [2.578, 8.879, 5.48], [1.52, 6.485, 5.391], [8.101, 0.973, 5.892], [7.375, 8.135, 11.284], [4.653, 5.703, 9.912], [10.47, 0.147, 12.273], [0.787, 0.742, 11.014], [3.565, 8.89, 7.909], [4.25, 2.17, 5.997], [4.877, 8.982, 10.351], [2.529, 10.366, 15.695], [7.067, 5.44, 22.982], [0.946, 10.316, 19.666], [4.355, 5.678, 23.082], [4.659, 9.222, 19.441], [2.704, 4.186, 15.536], [5.22, 3.594, 19.683], [9.93, 3.503, 18.54], [4.471, 1.775, 23.121], [8.379, 0.326, 23.124], [7.049, 0.755, 15.315], [7.904, 3.854, 20.047], [9.612, 9.265, 19.29], [1.904, 1.956, 17.32], [7.136, 7.368, 22.296], [1.572, 3.634, 21.513], [5.433, 7.39, 23.515], [0.152, 3.558, 23.101], [6.316, 8.669, 16.165], [0.542, 8.988, 17.522], [9.448, 5.439, 19.375], [10.518, 7.51, 19.752], [2.011, 0.083, 17.958], [8.492, 1.268, 20.7], [5.281, 7.346, 18.988], [9.729, 9.148, 22.917], [0.367, 5.842, 17.931], [4.082, 5.338, 19.37], [9.088, 0.44, 18.013], [8.519, 2.245, 18.924], [8.195, 8.126, 23.688], [8.482, 6.25, 21.151], [9.345, 5.177, 22.676], [5.862, 2.024, 21.688], [5.149, 1.944, 18.678], [2.885, 2.184, 22.04], [5.065, 5.465, 21.267], [7.346, 3.873, 14.861], [2.5, 5.09, 22.519], [3.149, 0.067, 23.281], [8.654, 9.081, 21.207], [6.557, 3.946, 21.534], [6.945, 2.244, 17.644], [3.472, 9.47, 20.992], [2.573, 4.144, 19.799], [10.428, 6.837, 23.162], [4.344, 9.004, 22.751], [6.644, 6.996, 17.489], [7.815, 9.974, 16.62], [4.802, 3.725, 23.596], [5.663, 0.085, 23.242], [8.19, 3.365, 22.58], [2.65, 6.841, 20.071], [7.95, 5.909, 18.32], [6.205, 2.433, 15.554], [8.009, 8.572, 18.203], [9.556, 1.869, 22.458], [7.458, 6.322, 15.707], [0.377, 0.42, 23.069], [5.333, 5.159, 17.427], [2.826, 1.924, 15.444], [6.999, 0.185, 21.616], [1.595, 7.342, 18.379], [8.886, 9.093, 15.238], [3.048, 7.418, 22.977], [1.858, 0.288, 21.548], [3.629, 0.656, 19.035], [1.464, 6.895, 21.77], [5.969, 8.839, 21.348], [0.528, 1.945, 21.03], [0.219, 5.163, 21.089], [1.006, 8.864, 21.884], [6.118, 0.234, 19.476], [3.688, 4.503, 12.915], [3.93, 2.874, 12.518], [0.83, 9.673, 13.189], [3.682, 8.453, 14.335], [0.746, 3.948, 16.875], [4.511, 2.218, 16.79], [9.526, 5.08, 11.663], [1.822, 7.409, 15.028], [4.599, 2.199, 14.28], [3.092, 5.688, 10.392], [1.944, 5.616, 13.701], [5.447, 6.547, 11.037], [3.148, 8.834, 18.098], [0.58, 9.096, 15.232], [0.727, 2.364, 15.194], [4.484, 6.648, 15.141], [7.375, 7.867, 14.167], [3.971, 5.392, 16.258], [2.246, 2.036, 13.32], [9.104, 9.939, 11.75], [9.778, 4.812, 15.535]]}, "run_times": ["melt and quench of 2 cells with the learned potential PET-MAD, 64 runs (165 atoms): 2,120 to 9,281 s each on 4 vCPUs (AMD EPYC, Intel Xeon).", "r²SCAN relaxation, 128 runs (165 atoms): 113 to 1,138 s each on 16 vCPUs (AMD EPYC, Intel Xeon).", "HSE06 single point, 4 runs (165 atoms): 720 to 931 s each on 16 vCPUs (Intel Xeon)."]}